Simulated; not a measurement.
{"formula": "NiC4O4·4H2O", "space_group": "C2/c", "property": "band gap and magnetic moments under pressure", "method": {"name": "r²SCAN+U+rVV10 (U = 2.4 eV on Ni), from cells of slightly less and more volume with the shape and atoms relaxed, at 0 K", "program": "dft", "known_error": "In our tests of r²SCAN on nine mostly stiff crystals without moments, the gap's dE/d ln V was on average 1.0 eV from the measured one and its dE/dP 7 meV per GPa, though a soft crystal's error per GPa can be many times that, and those tests say nothing of a magnet's slopes."}, "notes": ["Its molecules, chains or layers are only weakly bound to one another, so the modulus, and any slope per GPa, is rough.", "The remaining notes are on the crystal's structure and ground state.", "In our tests on oxides of divalent Mn or Ni, the gap in r²SCAN with a U was mostly too narrow, by up to 1.8 eV.", "r²SCAN+U+rVV10 can choose the wrong magnetic order, or give one to a crystal that really has none."], "caution": "The crystal's structure or ground state is in some doubt; see the notes after the results.", "values": {"gap_slope_with_pressure_meV_per_GPa": -122, "gap_slope_with_log_volume_eV": 3.07, "least_direct_gap_slope_with_log_volume_eV": 3.07, "log_moment_slope_with_log_volume": -0.01, "hydrostatic_bulk_modulus_GPa": 25.1}, "structure": {"cell": {"a": 8.693, "b": 13.301, "c": 6.556, "beta": 98.76}, "sites": [["Ni", "4c", 0.25, 0.25, 0], ["H", "8f", 0.0992, 0.2491, 0.616], ["H", "8f", 0.138, 0.1273, 0.2426], ["H", "8f", 0.1477, 0.0664, 0.0445], ["H", "8f", 0.2054, 0.1525, 0.6265], ["C", "8f", 0.0259, 0.4242, 0.9954], ["C", "8f", 0.1169, 0.4824, 0.5043], ["O", "8f", 0.0513, 0.3318, 0.9892], ["O", "8f", 0.1182, 0.133, 0.0932], ["O", "8f", 0.1888, 0.2156, 0.6962], ["O", "8f", 0.2572, 0.4598, 0.508]], "relaxed_in": "r²SCAN+U+rVV10 (U = 2.4 eV on Ni)", "starting_structure": "a measured one from the Crystallography Open Database"}, "ground_state": {"method": "r²SCAN+U+rVV10", "program": "dft", "energy_above_hull_meV_per_atom": 147, "band_gap_eV": 2.76, "magnetic_order": "antiferromagnetic", "kind_of_order_is_decided_in_this_method": false}, "notes_on_the_results": {"notes": ["With 2% less and more volume (steps of 0.02 in ln V), and the shape and atoms relaxed, in the same magnetic order, the pressure changes by +0.56 and −0.45 GPa, which is a bulk modulus of 25.1 GPa. Each 1% of volume changes a by 0.72%, b by −0.14% and c by 0.50%, and the angles too.", "The r²SCAN+U+rVV10 gap changes by −63 meV when squeezed and by +60 meV when stretched, so dE/d ln V is 3.07 eV and dE/dP is −122.3 meV per GPa.", "The gap stays direct, so the least direct gap has nearly the same slope.", "The integral of the spin density's size, which is 0.10 μB per atom, changes by +0.02% when squeezed and by −0.02% when stretched, so d ln m/d ln V is −0.01.", "The remaining notes are on the crystal's structure and ground state.", "The magnetic order is undecided, since the lowest states are too close to rank with confidence."]}, "run_times": {"this_property": ["r²SCAN+U+rVV10 relaxation in a fixed cell, 9 runs (42 atoms, 120 k-points, spin-polarised): from 39 s (1 step) to 2.4 min (7 steps) on 16 vCPUs (AMD EPYC), summing to 15 min.", "r²SCAN+U+rVV10 single point with band energies, 3 runs (42 atoms, 120 k-points, bands at 76 k-points, spin-polarised): 46 to 55 s each on 16 vCPUs (AMD EPYC), summing to 2.5 min.", "Together these used 4.8 vCPU-hours."]}}